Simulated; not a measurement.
{"formula": "SrMg2Au2In", "space_group": "P-3m1", "property": "relaxed structure and formation energy", "method": {"name": "r²SCAN", "program": "dft", "known_error": "On alloys and other crystals with few anions or none in our tests, it missed measured formation enthalpies by 0.05 eV per atom and volumes by 1.5% on average. Its competing phases and elements may have used any of our builds. Put on one zero, their energies agreed within 0.13 meV per atom in nine of ten, but about one magnetic run in fifty ended in another state."}, "notes": ["A learned potential took the relaxation's first steps, and DFT finished it. No distortion of lower symmetry was looked for, except any that an order of spins or orbitals brings, so the crystal may be unstable against one.", "The values with spin–orbit coupling rest on a further run, with no atom moved. All the others leave it out.", "The hull is built from a list of measured and predicted phases of these elements, in the same method. Most of those were relaxed by a learned potential and then loosely by DFT, which in a few left the potential's cell as it was.", "In our tests the cohesive energies of 22 transition metals missed by 0.4 eV per atom on average, and a compound carries its elements' errors in proportion.", "The states at the Fermi level are averaged over about 0.1 eV.", "Our list of phases has no other structure of this formula, so none was compared."], "structure": {"cell": {"a": 4.692, "c": 7.374}, "sites": [["Sr", "1a", 0, 0, 0], ["Mg", "2d", "1/3", "2/3", 0.3293], ["Au", "2d", "1/3", "2/3", 0.7185], ["In", "1b", 0, 0, 0.5]], "relaxed_in": "r²SCAN", "before_relaxation": {"source": "a calculated one from the Alexandria database", "space_group": "P-3m1", "cell": {"a": 4.751, "c": 7.33}, "sites": [["Sr", "1a", 0, 0, 0], ["Mg", "2d", "1/3", "2/3", 0.3254], ["Au", "2d", "1/3", "2/3", 0.7216], ["In", "1b", 0, 0, 0.5]]}}, "values": {"formation_energy_eV_per_atom": -0.566, "energy_above_hull_meV_per_atom": 69, "cohesive_energy_eV_per_atom": 2.98, "band_gap_eV": 0.0, "states_at_fermi_level_per_eV_per_atom": 0.36, "unenhanced_sommerfeld_coefficient_mJ_per_K2_per_mol_of_atoms": 0.86, "density_g_per_cm3": 7.62, "volume_Å3_per_atom": 23.43, "magnetic_order": "none", "formation_energy_with_spin_orbit_eV_per_atom": -0.575, "band_gap_with_spin_orbit_eV": 0.0, "states_at_fermi_level_with_spin_orbit_per_eV_per_atom": 0.36, "dimensions_of_bonding": 3, "is_polar": false, "nearest_neighbours_Å": {"Mg–Au": 2.73, "Mg–In": 2.99, "Sr–Au": 3.41}, "neighbours": {"Sr": "6 Au at 3.41 Å, 6 Mg at 3.64 Å and 2 In at 3.69 Å", "Mg": "4 Au (3 at 2.73 and 1 at 2.87 Å), 3 In at 2.99 Å and 3 Sr at 3.64 Å", "Au": "4 Mg (3 at 2.73 and 1 at 2.87 Å), 3 In at 3.15 Å and 3 Sr at 3.41 Å", "In": "6 Mg at 2.99 Å, 6 Au at 3.15 Å and 2 Sr at 3.69 Å"}, "shortest_distances_of_other_pairs_Å": {"Mg–Mg": 3.7}, "lowest_mixture_of_other_formulas": [{"formula": "SrMg2Au2", "space_group": "I4/mmm", "share_of_atoms": 0.417, "formation_energy_eV_per_atom": -0.664, "structure_is_from": "OQMD"}, {"formula": "MgAu", "space_group": "Pm-3m", "share_of_atoms": 0.333, "formation_energy_eV_per_atom": -0.61, "structure_is_from": "the Materials Project"}, {"formula": "SrIn2", "space_group": "P6_3/mmc", "share_of_atoms": 0.25, "formation_energy_eV_per_atom": -0.621, "structure_is_from": "the Materials Project"}], "energy_above_that_mixture_meV_per_atom": 69}, "notes_on_the_results": {"notes": ["The formation energy is relative to fcc Sr (ferromagnetic in r²SCAN, unlike the real metal; the moments lower that metal by about 8 meV per Sr atom), hcp Mg, fcc Au and tetragonal In.", "No lower state came from starting with parallel spins."]}, "run_times": {"relaxation_and_ground_state": ["The learned potential PET-MAD, first guess at the structure, which DFT may not use (6 atoms): 15 s on 4 vCPUs (Intel Xeon).", "r²SCAN single point, 5 runs (6 atoms): from 6 s (288 k-points, light settings) to 15 s (756 k-points) on 4 vCPUs (AMD EPYC), summing to 54 s.", "r²SCAN relaxation (6 atoms, 320 k-points, 4 steps): 12 s on 4 vCPUs (AMD EPYC).", "r²SCAN relaxation (6 atoms, 756 k-points, 4 steps): 9 s on 16 vCPUs (AMD EPYC).", "r²SCAN single point with band energies (6 atoms, 450 k-points, bands at 190 k-points): 22 s on 4 vCPUs (AMD EPYC).", "r²SCAN single point with density of states (6 atoms, 144 k-points, 1,152-point k-mesh for the density of states): 15 s on 4 vCPUs (AMD EPYC).", "r²SCAN+SOC single point with density of states (6 atoms, 144 k-points, 1,152-point k-mesh for the density of states): 16 s on 16 vCPUs (AMD EPYC).", "Together these used 15 vCPU-minutes."]}}